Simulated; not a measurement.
{"formula": "SrBi2Nb2O9", "space_group": "Cmc2_1", "property": "the electronic and static permittivities, Born charges and optical vibrations at Γ", "method": {"name": "the dielectric response, starting from the crystal as relaxed in r²SCAN+rVV10", "program": "our DFT code", "run_in": "r²SCAN+rVV10", "as_run": ["Our DFT code calculated the response to a field by perturbation theory in r²SCAN, and the vibrations at Γ from displacements in r²SCAN+rVV10, for the relaxed crystal."], "by_quantity": ["birefringence: r²SCAN, of the electrons alone, at long wavelengths; in size", "electronic permittivity: r²SCAN", "refractive index: r²SCAN, of the electrons alone, at long wavelengths"], "in_general": "Perturbation theory gives the electronic permittivity and, except in most magnets, the Born charges. Where it can't take the ground state's functional, another stands in. Harmonic vibrations give the ions' part. Against measurements, r²SCAN's electronic permittivity was typically 5% off (HSE06's 2%), at worst 31% high or 66% low, and the top frequency 3%. Across 120 crystals, r²SCAN's static permittivity was typically 4% off below 20, and 21% above. Our DFT code gives the electrons' response and force constants. A repeat uses VASP. Our own scripts take slopes where runs give only forces or Berry phases, impose symmetry and sum rules, find the modes, and apply Gonze and Lee's formulas."}, "notes": ["Our DFT code calculated the response to a field by perturbation theory in r²SCAN, and the vibrations at Γ from displacements in r²SCAN+rVV10, for the relaxed crystal."], "caution": "Some of these results are doubtful; see the notes after them.", "structure": {"cell": {"a": 24.743, "b": 5.546, "c": 5.546}, "sites": [["Sr", "4a", 0, 0.2489, 0], ["Bi", "8b", 0.1996, 0.2215, 0.0609], ["Nb", "8b", 0.0846, 0.251, 0.4942], ["O", "4a", 0, 0.2971, 0.4649], ["O", "8b", 0.0685, 0.0219, 0.7416], ["O", "8b", 0.0858, 0.4689, 0.1928], ["O", "8b", 0.1585, 0.1857, 0.4629], ["O", "8b", 0.2492, 0.4847, 0.2744]], "relaxed_in": "r²SCAN+rVV10", "starting_structure": "a calculated one from the Materials Project"}, "values": {"electronic_permittivity": "5.54 (in r²SCAN)", "static_permittivity": null, "refractive_index": "2.353 (in r²SCAN)", "birefringence": "0.039 (in r²SCAN)", "lowest_optical_vibration_at_Γ_in_cm⁻¹": 33, "highest_vibration_at_Γ_without_the_longitudinal_shift_in_cm⁻¹": 894, "highest_vibration_at_Γ_with_the_longitudinal_shift_in_cm⁻¹": 894}, "notes_on_the_results": {"notes": ["Electronic permittivity ε∞, with the ions held: 5.46 along a, 5.65 along b and 5.50 along c, with a mean of 5.54. Well below the gap and above the vibrations, the mean gives a refractive index of 2.353, and the birefringence is 0.039.", "Born charges in e, as means over directions, with their range over an element's sites: Sr +2.54, Bi +4.57, Nb +7.66, O −3.16 to −2.81.", "The static permittivity is too unsure to count as a result. It rests on a polar vibration so soft, at 33 cm⁻¹, that a small error in the forces would change it by more than a fifth. As calculated, the static permittivity would be 262 along a, 61.7 along b and 57.1 along c, with a mean of 127. The polar vibrations' mean frequency, weighted by what each adds and taken over inverse squares, is only roughly 39 cm⁻¹.", "Optical vibrations at Γ, without the longitudinal shift, run from 33 to 894 cm⁻¹, and number 81. The lowest one's kinetic energy is 57% Bi and 33% O, and the highest one's 99% O. With the field that a long polar wave brings, the highest frequency in any direction is 894 cm⁻¹."], "on_the_method": {"caveats": ["The static permittivity is too unsure to count as a result. It rests on a polar vibration so soft, at 33 cm⁻¹, that a small error in the forces would change it by more than a fifth."]}}, "run_times": {"this_calculation": ["Our DFT code, r²SCAN+rVV10 finite-difference Γ-point phonons with their ground state (28 atoms, 48 k-points): 7.5 min on 16 vCPUs (Intel Xeon).", "Our DFT code, r²SCAN DFPT permittivity and Born charges with their ground state (28 atoms, 48 k-points, further k-points of its own for the field's response): 43 s on 16 vCPUs (Intel Xeon).", "Together these used 2.2 vCPU-hours."]}}